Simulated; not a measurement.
{"formula": "MnGeP2", "space_group": "I-42d", "property": "relaxed structure and ground state", "method": {"name": "PBE+D3", "program": "dft", "in_general": "The crystal is relaxed with density functional theory in a plane-wave PAW code, using PBE+D3, with spin. That is PBE, a GGA functional, with the D3(BJ) correction for dispersion forces. DFT starts from a learned potential's guess (PET-MAD or PET-OMat) where that lies near the starting structure, and from the starting structure too where the guess goes far. A few collinear magnetic orders are tried wherever a moment survives, and the relaxation keeps the starting symmetry unless such an order lowers it. All this is at 0 K, for perfectly ordered crystals, without zero-point energy, spin–orbit coupling or a Hubbard U."}, "caution": "Some of these results are doubtful; see the notes after them.", "structure": {"cell": {"a": 5.467, "c": 10.371}, "sites": [["Mn", "4a", 0, 0, 0], ["Ge", "4b", 0, 0, 0.5], ["P", "8d", 0.2486, 0.25, 0.125]], "relaxed_in": "PBE+D3", "starting_structure": "a calculated one from the Alexandria database", "before_relaxation": {"space_group": "I-42d", "cell": {"a": 5.5, "c": 10.689}, "sites": [["Mn", "4a", 0, 0, 0], ["Ge", "4b", 0, 0, 0.5], ["P", "8d", 0.2387, 0.25, 0.125]]}}, "values": {"volume_Å3_per_atom": 19.37, "density_g_per_cm3": 4.06, "formation_energy_eV_per_atom": -0.132, "band_gap_eV": 0.29, "least_direct_gap_eV": 0.39, "magnetic_order": "antiferromagnetic", "net_spin_moment_μB_per_formula_unit": 0.0, "largest_atomic_spin_moment_μB": 3.23}, "notes_on_the_results": {"notes": ["Relaxed MnGeP₂: space group I-42d, 8 atoms in the primitive cell, 19.37 Å³ per atom, 4.06 g/cm³", "Neighbours: Mn has 4 P at 2.32 Å [MnP₄ tetrahedron]. Ge has 4 P at 2.33 Å [GeP₄ tetrahedron]. P has 2 Mn at 2.32 Å and 2 Ge at 2.33 Å. The shortest Mn–Mn distance is 3.77 Å, Mn–Ge 3.77 Å and Ge–Ge 3.77 Å.", "Formation energy: −0.132 eV per atom, from antiferromagnetic γ-Mn (space group I4/mmm, not its usual form), Ge (space group Fd-3m) and black P (space group Cmce; measured enthalpies usually start from red P or else from white P, which lies higher).", "D3's coefficients for Mn aren't steady in this crystal. As its lengths go from 85% to 102%, their change moves D3's energy by 99 meV per atom, by the program s-dftd3. In our tests of HSE06+D3, crystals in which it moved by over 8 meV per atom typically came out 2% larger in volume than in r²SCAN+rVV10, and others 3% smaller. So this cell and its energy may be false.", "Magnetism: antiferromagnetic, with no net moment. Spins are opposed in all of the Mn–Mn pairs at 3.77 Å. The spins form alternating (001) layers, 2.6 Å apart. The moments within atomic spheres, whose radii are about 0.4 of each atom's shortest bond and so grow with it, are Mn ±3.23 μB.", "This is the lowest state found from 19 collinear starts. On one structure close to the final one, rougher runs with fewer k-points give the states these energies in meV per Mn, by the share of Mn–Mn pairs that are opposed: this order (all at 3.77 Å and none at 5.47 Å), −285; 3/4 at 3.77 Å and half at 5.47 Å, −213; half at 3.77 Å and none at 5.47 Å, −115; half at 3.77 Å and all at 5.47 Å, −110; parallel, 0. With each relaxed and with the full k-points, this state lies 231 meV per Mn below parallel spins. The list leaves out further states, from −52 up. In the list, the states at −213, −115, −110 and 0 are metals.", "Band gap (PBE+D3): 0.29 eV, indirect, from the zone-boundary point k = (0.5, 0.5, 0.5) to the zone-boundary point k = (0, 0, 1). The least direct gap is 0.39 eV, at a point near k = (0.05, 0.01, 1). Here k is in the reciprocal axes of the conventional cell."], "on_the_method": {"caveats": ["D3's coefficients for Mn aren't steady in this crystal. As its lengths go from 85% to 102%, their change moves D3's energy by 99 meV per atom, by the program s-dftd3. In our tests of HSE06+D3, crystals in which it moved by over 8 meV per atom typically came out 2% larger in volume than in r²SCAN+rVV10, and others 3% smaller. So this cell and its energy may be false.", "D3's coefficients change steeply with this crystal's size, which may have given it a false cell, energy, modulus or magnetic order."]}}, "run_times": {"this_calculation": ["The learned potential PET-OMat, first guess at the structure, which DFT may not use (8 atoms): 13 s on 4 vCPUs (AMD EPYC).", "PBE+D3 single point, 18 runs: from 5 s (8 atoms, 75 k-points, spin-polarised) to 16 s (8 atoms, 600 k-points, spin-polarised) on 4 vCPUs, summing to 2.9 min.", "PBE+D3 single point, 8 runs (16 atoms, 128 k-points, spin-polarised, light settings): 6 to 13 s each on 16 vCPUs, summing to 79 s.", "PBE+D3 relaxation, 2 runs (8 atoms, 245 k-points, spin-polarised): 16 s (6 steps) and 24 s (7 steps) on 4 vCPUs.", "PBE+D3 relaxation (8 atoms, 245 k-points, spin-polarised, 6 steps): 17 s on 16 vCPUs (AMD EPYC).", "PBE+D3 single point with band energies (8 atoms, 245 k-points, bands at 128 k-points, spin-polarised): 17 s on 16 vCPUs (AMD EPYC).", "PBE+D3 single point with band energies, 2 runs (8 atoms, 245 k-points, spin-polarised): 10 s (bands at 7 k-points) and 11 s (bands at 15 k-points) on 4 vCPUs (AMD EPYC).", "s-dftd3, D3 dispersion energies at several volumes (8 atoms): 2 s on 4 vCPUs (AMD EPYC).", "Together these used 47 vCPU-minutes."]}}